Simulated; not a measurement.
{"material": "amorphous Hf₆₀Al₁₉Zr₁₆Ti₅ oxide", "nominal_atomic_percent": {"Al": 6.54, "Hf": 20.65, "O": 65.58, "Ti": 1.72, "Zr": 5.51}, "how_its_cells_were_made": "The learned potential PET-MAD-S 1.6 cooled 6 melts of about 99 atoms (starting temperature 3900 to 4400 K) at 85 to 290 K/ps, with its pressure corrected to DFT's, to 45% of their starting temperature, and then to 300 K in a few ps. VASP, in r²SCAN+rVV10 without spin, then relaxed each glass's atoms and volume at 0 K. Springs kept the hot anions from pairing. So fast a quench leaves more disorder than a real glass has, and the composition may really crystallise or unmix.", "cell": "Number 2 of 6. One cell's values scatter about the glass's.", "atoms_in_the_cell": {"Al": 6, "Hf": 20, "O": 65, "Ti": 2, "Zr": 6}, "structure": {"method": "A learned potential's quench, last relaxed in r²SCAN+rVV10 by our DFT code.", "cubic_cell_side_angstrom": 10.667, "positions_angstrom": {"Al": [[6.31, 2.41, 6.22], [8.72, 0.94, 7.51], [0.26, 9.79, 6.12], [3.06, 1.8, 2.48], [7.56, 8.59, 8.52], [0.85, 1.31, 4.04]], "Hf": [[1.04, 4.12, 1.1], [2.32, 7.28, 1.8], [10.31, 10.07, 9.41], [0.63, 9.95, 1.7], [8.62, 5.53, 2.09], [6.38, 7.29, 0.77], [9.16, 8.14, 3.64], [3.7, 6.35, 6.29], [6.07, 8.46, 5.55], [3.55, 5.99, 9.69], [0.35, 3.73, 8.2], [5.17, 0.17, 7.77], [7.53, 10.35, 0.89], [8.51, 0.48, 4.34], [2.62, 9.14, 8.76], [6.65, 5.37, 8.38], [4.61, 5.02, 2.3], [1.94, 4.4, 4.29], [10.54, 6.34, 6.0], [5.21, 2.64, 10.58]], "O": [[5.63, 3.02, 2.08], [4.25, 7.88, 5.13], [2.95, 7.98, 10.47], [0.39, 4.25, 5.73], [7.29, 8.85, 10.22], [6.7, 4.05, 6.63], [4.37, 4.42, 0.19], [4.54, 5.01, 8.06], [6.97, 1.23, 7.36], [5.56, 6.65, 9.65], [7.24, 7.07, 4.42], [6.54, 5.62, 1.97], [7.89, 4.3, 3.74], [7.67, 9.4, 4.52], [9.0, 4.38, 8.89], [3.81, 1.35, 0.85], [6.19, 9.03, 7.55], [4.01, 0.55, 3.28], [1.35, 1.11, 2.33], [2.07, 5.73, 0.51], [0.16, 3.16, 10.24], [5.36, 10.38, 5.61], [2.32, 2.27, 4.41], [1.43, 10.59, 5.04], [2.84, 5.89, 3.16], [10.24, 8.17, 9.88], [9.74, 6.26, 3.73], [9.33, 2.62, 7.01], [2.91, 3.56, 2.28], [0.85, 9.59, 7.77], [4.51, 1.98, 8.84], [9.55, 10.39, 0.66], [7.31, 2.13, 4.77], [2.6, 9.3, 2.08], [1.48, 10.18, 10.36], [4.59, 1.96, 6.28], [3.27, 4.35, 5.89], [7.63, 0.95, 2.53], [9.39, 1.3, 9.14], [8.17, 7.75, 1.96], [1.61, 2.36, 7.49], [5.26, 4.97, 4.25], [9.55, 0.23, 6.08], [9.95, 10.11, 3.31], [5.81, 9.37, 1.5], [1.8, 6.35, 5.44], [10.21, 5.47, 0.8], [5.93, 6.52, 6.56], [6.9, 1.29, 10.61], [7.89, 6.05, 0.02], [0.44, 8.02, 2.22], [0.14, 5.88, 7.94], [8.4, 3.41, 1.43], [8.06, 6.94, 8.26], [3.34, 10.27, 7.18], [6.69, 3.67, 9.58], [4.38, 10.0, 9.52], [3.08, 7.3, 7.97], [2.19, 4.49, 8.83], [8.71, 9.83, 8.14], [10.24, 8.28, 5.54], [0.42, 4.09, 2.95], [8.7, 5.44, 5.98], [9.94, 2.01, 4.15], [4.44, 6.91, 1.5]], "Ti": [[6.77, 5.49, 5.15], [7.24, 2.78, 2.76]], "Zr": [[9.19, 3.58, 5.32], [4.02, 10.0, 0.89], [9.6, 6.35, 9.64], [3.52, 0.49, 5.18], [8.55, 2.88, 10.11], [3.37, 3.25, 7.6]]}}, "density": {"method": "The volume that VASP's r²SCAN+rVV10 gave after the learned potential's quench.", "known_error": "It was 4% from the measured density (root mean square) in 45 oxide glasses and dense films.", "g_per_cm3": 7.41}, "thermal_conductivity": {"method": "Calculated by the harmonic theory of Allen and Feldman, in r²SCAN+rVV10 without spin, by our plane-wave PAW DFT code. That relaxed the cell's atoms again at its volume, to 0.003 eV/Å, and found its force constants by perturbation theory, at 500 eV and Γ. They were interpolated to 4×4×4 wavevectors, with the long-ranged forces of the Born charges. A mode's diffusivity sums its couplings to the others by the heat flux, and we gave that sum's delta function a Gaussian's standard deviation of 1.2 meV, which is four spacings of the lower half of the modes. The modes have Bose–Einstein statistics, and the structure is frozen at every temperature. Anharmonicity, the long free paths of sound waves, any electrons' heat and a film's interfaces are left out.", "known_error": "It usually reads low, and it failed its check on films. For about 55 bulk oxide glasses at room temperature, it gave a median 0.8 of the measured value, and 0.65 to 1.1 for eight in ten. About a quarter of those were measured as diffusivities, which we multiplied by our own heat capacities. For 19 oxide and nitride films the median was 0.8 too, but that range was 0.5 to 1.6, and it predicted the changes between one laboratory's films no better than assuming none. In–Zn and In–Ga–Zn oxides read 0.45 to 0.75, and no oxide of Hf or Zr could be checked. Other temperatures are nearly unchecked, and the cold values can be much lower still, as Si₃N₄'s was at 100 K.", "cautions": ["Some of these results are doubtful; see the notes after them."], "at_300_k_w_per_m_k": 0.838, "along_x_y_and_z_at_300_k_w_per_m_k": [0.834, 0.88, 0.801], "by_temperature_w_per_m_k": {"100 K": 0.397, "150 K": 0.556, "200 K": 0.68, "250 K": 0.771, "300 K": 0.838, "400 K": 0.923, "500 K": 0.972, "600 K": 1.0}, "notes_on_the_results": {"cautions": ["In this cell, some interpolated modes away from Γ are imaginary, and are left out."]}}, "dielectric_response": {"method": "Perturbation theory in r²SCAN+rVV10 by our DFT code, on a shifted 2×2×2 mesh, with the ions' part from the harmonic modes at Γ. One soft mode can dominate that part in a cell.", "known_error": "These weren't themselves checked against measurements. In 356 oxide cells both constants were a median 2% above those of a method in VASP, whose static constant erred by about 25% against measured oxides. That one was 1.6 to 1.8 times too high for five of nine films with much La or Zr, and only 0.4 to 0.6 of the four highest measured constants, those of Nb₂O₅, SrTa₂O₆, LaLuO₃ and a bismuth borate.", "electronic_dielectric_constant": 4.18, "static_dielectric_constant": 19.3, "mean_born_charges_e": {"Al": 3.01, "Hf": 4.97, "O": -2.4, "Ti": 4.55, "Zr": 4.97}}, "notes_on_the_results": {"remarks": ["1 of the 6 melts showed Bragg peaks at first, and ended amorphous only when cooled again, faster."]}, "run_times": ["r²SCAN+rVV10 relaxation, perturbation theory with a field and Allen–Feldman sums in our DFT code (99 atoms): 830 s on 16 vCPUs (AMD EPYC)."]}